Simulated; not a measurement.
{"title": "Selective deposition: a molecule's loss from a full layer of BuPO₃H₂ [butylphosphonic acid] on bare W(110), by H₂O [water]", "notation": "A star marks what is bound to the surface. Where an atom or a bond is called the face's, it may be the layer's.", "scope": "Only a few sorts of loss were searched, and “the by-product” is whatever leaves the layer. The co-reactant has to react within the layer. Any that splits elsewhere on the metal and diffuses in is left out. No other isomer of what leaves was searched.", "series": [{"series": "Selective deposition: a molecule's loss from a layer of BuPO₃H₂ [butylphosphonic acid] on each surface, by H₂O [water]", "what_changes": "the surface"}, {"series": "Selective deposition: a molecule's loss from a layer of each inhibitor on bare W(110), by H₂O [water]", "what_changes": "the inhibitor"}, {"series": "Selective deposition: a molecule's loss from a layer of BuPO₃H₂ [butylphosphonic acid] on bare W(110), by each co-reactant", "what_changes": "the co-reactant"}], "method": {"slab": "The slab was cut from the bulk crystal, with 4 atomic layers. The lowest 2 are held at the bulk's places. Its pattern was then repeated in a wider cell. It carries a layer of PC₄H₁₀O₃ from BuPO₃H₂, held by O–W bonds (BuPO₃H₂ → PC₄H₁₀O₃* + ½ H₂), with 8 in the cell, or 5.4 per nm². Learned potentials proposed that packing, and it's full by our own criterion. For each sort of loss up to three molecules were tried, from the half that the potential finds better held (or the nearest pairs, for a disulfide), and the easiest is given. A weaker one may go sooner, and the last ones later. For this record DFT relaxed all but the 42 held atoms of the slab's 228 (W₈₄P₈C₃₂H₈₀O₂₄), in a periodic cell of 12.94 by 12.94 Å at 118° (1.48 nm²) that is 32.5 Å high.", "dft": "Plane-wave PAW DFT, with a cutoff of 540 eV (around which the plane waves fade out), a 2×2 mesh of k-points shifted from Γ by 0.5 and 0.5 of a step, Gaussian smearing of 0.2 eV and a dipole correction. Each gas is one molecule in a box, at the same cutoff. Structures were converged on r²SCAN+rVV10's own forces, to 0.03 eV/Å unless a doubt says otherwise, by our optimiser, in which a learned potential only chooses the next point. Each energy is then a single point with a search for lower electronic states, magnetic ones included. The values in optB88-vdW, rev-vdW-DF2 and RPBE are such single points on r²SCAN+rVV10's structures, and not those methods' own minima or saddles. RPBE has no dispersion term, so can put a state that dispersion binds, as it does a large adsorbed molecule, far too high.", "search_for_poses": "The bound state is the lowest unreacted one that the searches for reactions met, so only places near the reacting sites were tried.", "search_for_reactions": "The sorts of reaction were chosen by rule, from the molecule's groups and the face's sites. Each was searched with the potential PET-MAD (PET-MAD-S 1.6, learned from r²SCAN without spin), with D3(BJ) added, from many docked starts at a few sites of each kind, by climbing from half-made bonds and by driving them. DFT followed the likeliest paths of the likeliest sorts, going by their tops and by how firmly their products are held. A product is its own path's, and a lower one may lie at another site. A saddle has a negative curvature in DFT, and was followed down on both sides. No barrier was searched for between the gas, the bound state and a path's own start. A lower path, or another reaction altogether, may exist.", "warnings": "The optimiser's points go through the program's interface for dynamics, which can warn of a trajectory's energy whenever the search jumps to an unrelated structure. A real change of electronic state at a given structure shows against its single point, and is then listed as a doubt.", "states": "All of these are r²SCAN+rVV10's, unless a key names another method. An atom's number is its place in the cell, and a bonded neighbour is any atom within about 1.3 times the sum of the covalent radii, which at a saddle can be a mere contact. Energies count from the surface before the step, with any arriving gas far away. An imaginary wavenumber is from DFT's curvature along a direction that the optimiser's model gave, so its size is a lower limit. Where a molecule has no bound empty level, its LUMO is a state of its box. A d band's centre is taken from 10 eV below the Fermi level to 5 eV above. The dipole is the whole cell's, and is positive where its positive end is on top. Lists of vibrations hold the other atoms still, and so can give a smaller imaginary one. Positions are those of the molecule and the atoms that hold it, with the vacuum along +z."}, "known_errors": ["This method's transition states missed our check against measurements: r²SCAN+rVV10 put 18 of 19, mostly of small molecules on silicon and metals, lower against the gas than experiments do, and was off by 0.38 eV on average (76% of their mean size, or 3.7 decades in a rate at 250 °C), and rev-vdW-DF2 by 0.30 eV (59%). A second check judged r²SCAN+rVV10's mean errors by pass marks that we fixed beforehand. Its measurements are mostly of small molecules, and its desorptions mostly of weakly bound ones, near 200 K. The 55 free-energy barriers to desorption from metals were 22% off, mostly too high, which passes, but is no better than guessing one value for all (rev-vdW-DF2 was 30% off, mostly too low, and misses). Without Au and Ag r²SCAN+rVV10's error is 32%, which would miss. The 31 on bare oxides and graphite were 18% off, which passes (rev-vdW-DF2 was 29% off, and misses). The 20 prefactors of desorption were 1.5 decades off, mostly too high, which only just passes, but is no better than guessing one value for all. The 16 free-energy barriers to a first reaction on metals were 26% off, mostly too low, which misses (rev-vdW-DF2 was 26% off, mostly too low, and misses). The 14 free-energy barriers to a layer's decomposition on metals were 51% off, mostly too high, which misses, and is no better than guessing one value for all (rev-vdW-DF2 was 50% off, and misses). The worst was four times too high, in a perfect layer that left its fragments no free site, and 3 more layers gave no value. The 10 chances that a precursor reacts at a collision were 4.2 decades off, too high in 8, which misses, and is no better than guessing one value for all (rev-vdW-DF2 was 4.0 decades off, too high in 8, and misses). About half of those references are our estimates from the dose that saturates a face, whereas the calculation is for its best site. The 12 chances that H₂ or CH₄ reacts at a collision with a metal were 1.6 decades off, too high in 12, which passes (rev-vdW-DF2 was 1.0 decades off, too high in 10, and passes). The 43 full layers' densities were 27% off, which misses. On metals the outcome was right for 42 of 43 molecules that react on heating, and 18 of 27 that leave whole, which misses. Another 5 of its slowest cases hadn't ended. No rate was checked for a precursor of Mo, Ru or Hf, on a native oxide, or for any precursor on a layer.", "Outside the rates, energies are electronic ones, extrapolated to no smearing, with no zero-point, thermal or entropy terms and no spin–orbit coupling. They hold for this slab and coverage, and the slab's size wasn't varied for this case.", "The layer is one small, perfect patch, and its neighbours' rearranging adds noise to every energy. A molecule beside a gap, a step or an earlier loss may go much sooner. One that has made further bonds to the face or to its neighbours, which this layer leaves out, may go much later.", "These are calculated steps on ideal slabs, and no forecast of whether or where a film grows, even where the methods agree. A rule that we built on such steps called 22 of 50 published cases of selective deposition rightly (44%), where always saying “no selectivity” gets 25."], "doubts": ["Some of these results are doubtful; see the notes after them."], "binding": {"value": {"quantity": "adsorption energy, which is negative where it binds. With its sign turned it's the barrier to desorption, if none lies in the way of adsorption", "eV": {"r²SCAN+rVV10": -0.55, "optB88-vdW": -0.44, "rev-vdW-DF2": -0.42, "RPBE": 0.33}, "agreement": "The slab's 3 methods with dispersion agree on the sign, and span 0.13 eV, or 24% of r²SCAN+rVV10's value. RPBE, without dispersion, has the opposite sign to r²SCAN+rVV10."}, "held_by": "1 bond between its O and the face's W, 1 hydrogen bond between its O and the face's H, 2 hydrogen bonds between its H and the face's O and 1 hydrogen bond between its H and the face's P", "shortest_distances_Å": {"its O to the face's W": 2.21, "its O to the face's H": 1.45, "its H to the face's O": 1.47}, "its_most_stretched_bond": "O–H, by 5%", "states": {"the surface alone": {"bonded_neighbours_Å": {"W72": "10 W at 2.63 to 3.19", "H156": "O145 1.00"}, "bader_charges_e": {"W72": 0.06, "H156": 0.67}, "work_function_eV": 2.28, "d_band_centres_from_the_fermi_level_eV": {"W72": -0.28}, "dipole_e_Å": 2.27}, "the free molecule": {"bonded_neighbours_Å": {"O229": "H230 0.96, H231 0.96"}, "bader_charges_e": {"O229": -1.13}, "homo_lumo_gap_eV": {"r²SCAN+rVV10": 7.22}}, "the bound molecule": {"bonded_neighbours_Å": {"W72": "O229 2.21, 10 W at 2.67 to 3.22", "H156": "O145 1.01", "O229": "H231 1.00, H230 1.01, W72 2.21"}, "bader_charges_e": {"W72": 0.22, "H156": 0.66, "O229": -1.3, "sum over the atoms from the gas": 0.03}, "work_function_eV": 2.35, "dipole_e_Å": 2.21}}, "vibrations": {"method": "r²SCAN+rVV10, harmonic, with imaginary wavenumbers written as negative", "moving_atoms": "H3O3", "zero_point_energy_less_the_reactants_eV": 0.12, "wavenumbers_per_cm": [3008, 2843, 2660, 1525, 1296, 1125, 1054, 925, 882, 871, 650, 444, 417, 401, 377, 301, 289, 264]}, "positions_Å": "W72 1.75 11.99 12.63; O145 0.43 12.69 16.41; H156 0.96 12.14 15.74; O229 1.97 11.67 14.81; H230 2.01 10.67 14.95; H231 2.86 12.09 14.98"}, "reactions": [{"sort": "the group's replacement by the co-reactant", "equation": "C₄H₁₀O₃P* + H₂O → BuPO₃H₂ + OH*", "reacting_bonds": {"where_the_path's_search_began": "at a W atom bonded to ten W, for the second molecule that was tried", "bonds_to_form": ["H230–O218"], "bonds_to_break": ["O229–H230"], "pairs_that_the_search_drew_together": ["O229–W75"], "bonds_free_to_break_or_stay": ["O216–W79", "O218–W80"]}, "outcome": "One saddle was found on the path.", "doubts": ["Some of these results are doubtful; see the notes after them."], "values": [{"quantity": "barrier, from the bound molecule to the highest saddle", "eV": {"r²SCAN+rVV10": 1.19, "optB88-vdW": 1.17, "rev-vdW-DF2": 1.17, "RPBE": 1.2}, "agreement": "The slab's 3 methods with dispersion span 0.02 eV, or 2% of r²SCAN+rVV10's value."}, {"quantity": "energy of the highest saddle, from the reactants apart", "eV": {"r²SCAN+rVV10": 0.64, "optB88-vdW": 0.73, "rev-vdW-DF2": 0.75, "RPBE": 1.53}, "agreement": "The slab's 3 methods with dispersion agree on the sign, and span 0.11 eV, or 17% of r²SCAN+rVV10's value. RPBE, without dispersion, has the same sign as r²SCAN+rVV10."}, {"quantity": "energy of the path's end, from the reactants apart", "eV": {"r²SCAN+rVV10": 0.33, "optB88-vdW": 0.43, "rev-vdW-DF2": 0.47, "RPBE": 1.26}, "agreement": "The slab's 3 methods with dispersion agree on the sign, and span 0.14 eV, or 42% of r²SCAN+rVV10's value. RPBE, without dispersion, has the same sign as r²SCAN+rVV10."}, {"quantity": "reaction energy with the by-product in the gas, from the reactants apart", "eV": {"r²SCAN+rVV10": 2.02, "optB88-vdW": 1.89, "rev-vdW-DF2": 1.66, "RPBE": -0.94}, "agreement": "The slab's 3 methods with dispersion agree on the sign, and span 0.36 eV, or 18% of r²SCAN+rVV10's value. RPBE, without dispersion, has the opposite sign to r²SCAN+rVV10."}], "notes": ["Where two minima follow each other on the path, the saddle between them wasn't located. They can differ in conformation or in bonding."], "states": [{"state": "the path's start", "is": "a minimum", "energy_eV": -0.27, "lengths_Å": {"H230–O218": 2.9, "O229–H230": 0.99, "O229–W75": 2.14, "O216–W79": 2.12, "O218–W80": 2.26}, "bonded_neighbours_Å": {"W75": "O229 2.14, 10 W at 2.66 to 3.23", "W79": "O216 2.12, 10 W at 2.73 to 3.23", "W80": "O218 2.26, 10 W at 2.73 to 3.18", "O216": "P215 1.51, W79 2.12", "O218": "P215 1.54, W80 2.26", "O229": "H230 0.99, H231 0.99, W75 2.14", "H230": "O229 0.99"}, "bader_charges_e": {"W75": 0.28, "W79": 0.34, "W80": 0.28, "O216": -1.5, "O218": -1.5, "O229": -1.28, "H230": 0.64, "sum over the atoms from the gas": 0.02}, "work_function_eV": 2.34, "dipole_e_Å": 2.22}, {"state": "intermediate 1", "is": "a minimum", "energy_eV": -0.18, "lengths_Å": {"H230–O218": 2.77, "O229–H230": 0.99, "O229–W75": 2.13, "O216–W79": 2.11, "O218–W80": 2.16}}, {"state": "the saddle", "is": "a saddle", "energy_eV": 0.64, "lengths_Å": {"H230–O218": 1.08, "O229–H230": 1.42, "O229–W75": 2.07, "O216–W79": 2.18, "O218–W80": 2.47}, "angles_deg": {"O229–H230–O218": 152, "W80–O218–H230": 92}, "imaginary_wavenumber_per_cm": 326, "bonded_neighbours_Å": {"W75": "O229 2.07, 10 W at 2.67 to 3.21", "W79": "O216 2.18, 10 W at 2.72 to 3.21", "W80": "O218 2.47, 10 W at 2.67 to 3.17", "O216": "P215 1.50, W79 2.18", "O218": "H230 1.08, P215 1.59, W80 2.47", "O229": "H231 0.96, W75 2.07", "H230": "O218 1.08"}, "bader_charges_e": {"W75": 0.33, "W79": 0.29, "W80": 0.14, "O216": -1.51, "O218": -1.47, "O229": -1.24, "H230": 0.65}, "work_function_eV": 2.32, "dipole_e_Å": 2.24}, {"state": "the path's end", "is": "a minimum", "energy_eV": 0.33, "lengths_Å": {"H230–O218": 0.99, "O229–H230": 2.32, "O229–W75": 2.11, "O216–W79": 2.14, "O218–W80": 2.36}, "bonded_neighbours_Å": {"W75": "O229 2.11, 10 W at 2.67 to 3.22", "W79": "O216 2.14, 10 W at 2.73 to 3.22", "W80": "O218 2.36, 10 W at 2.68 to 3.16", "O216": "P215 1.51, W79 2.14", "O218": "H230 0.99, P215 1.64, W80 2.36", "O229": "H231 0.99, H228 1.02, W75 2.11", "H230": "O218 0.99"}, "bader_charges_e": {"W75": 0.32, "W79": 0.33, "W80": 0.18, "O216": -1.5, "O218": -1.43, "O229": -1.29, "H230": 0.65}, "work_function_eV": 2.43, "dipole_e_Å": 2.15, "other_bonds_since_the_reactants": "H228–O229 formed, and O217–H228 parted"}, {"state": "the surface after the step", "is": "a minimum", "lengths_Å": {"O229–W75": 1.91}, "bonded_neighbours_Å": {"W75": "O229 1.91, 10 W at 2.72 to 3.24", "W79": "10 W at 2.61 to 3.20", "W80": "10 W at 2.62 to 3.16", "O229": "H231 0.98, W75 1.91"}, "bader_charges_e": {"W75": 0.55, "W79": -0.04, "W80": -0.03, "O229": -1.17}, "work_function_eV": 2.45, "dipole_e_Å": 2.13}, {"state": "the leaving gas", "is": "a molecule of PC₄H₁₁O₃", "lengths_Å": {"H230–O218": 0.96}, "bonded_neighbours_Å": {"O216": "P215 1.47", "O218": "H230 0.96, P215 1.60", "H230": "O218 0.96"}, "bader_charges_e": {"O216": -1.54, "O218": -1.4, "H230": 0.61}, "homo_lumo_gap_eV": {"r²SCAN+rVV10": 6.72}}], "vibrations_at_its_top": {"method": "r²SCAN+rVV10, harmonic, with imaginary wavenumbers written as negative", "moving_atoms": "C4H12O4P", "zero_point_energy_less_the_reactants_eV": 0.03, "wavenumbers_per_cm": [3764, 3159, 3088, 3084, 3074, 3051, 3030, 3027, 3010, 2989, 2695, 1937, 1499, 1487, 1485, 1473, 1428, 1395, 1380, 1358, 1335, 1326, 1303, 1249, 1232, 1220, 1143, 1118, 1103, 1070, 1052, 1018, 952, 911, 905, 891, 858, 799, 773, 734, 712, 524, 509, 484, 468, 441, 418, 368, 336, 295, 273, 258, 224, 203, 192, 172, 158, 143, 126, 121, 78, 68, -323]}, "positions_Å": {"the saddle": "W75 4.37 10.37 12.64; W79 7.13 8.72 12.69; W80 6.93 11.45 12.66; C211 7.08 11.26 20.91; C212 7.84 10.69 19.72; C213 6.96 10.55 18.49; C214 7.74 10.07 17.27; P215 6.73 9.79 15.83; O216 7.27 8.78 14.86; O217 5.39 9.39 16.51; O218 6.49 11.17 15.07; H219 6.67 12.24 20.67; H220 6.25 10.61 21.19; H221 7.73 11.37 21.79; H222 8.27 9.71 19.98; H223 8.70 11.34 19.49; H224 6.14 9.86 18.71; H225 6.49 11.52 18.26; H226 8.50 10.79 16.99; H227 8.24 9.12 17.47; H228 4.66 9.50 15.80; O229 4.21 10.44 14.71; H230 5.42 11.14 14.91; H231 3.36 10.85 14.93", "the surface after the step": "W75 4.45 10.37 12.85; W79 7.12 8.72 12.55; W80 6.95 11.43 12.57; O229 4.34 10.29 14.76; H231 3.51 9.88 15.08"}, "notes_on_the_results": {"doubts": ["By the path's end, H228–O229 formed, and O217–H228 parted too. The energies include that."]}}], "rates": {"about": "Rates are by transition-state theory, from each named method's energies on r²SCAN+rVV10's structures, with a value for each temperature. The spread is the range of the methods' logarithms. rev-vdW-DF2 and optB88-vdW are close kin, so their agreement shows little. Gases are ideal, with their translation, rigid rotation, symmetry number and spin. Calculated vibrations are r²SCAN+rVV10's harmonic ones, of the whole molecule and of the surface's light atoms that it engages. A small imaginary one counts as real, and any under 50 cm⁻¹ is raised to that. Every site is taken to cover 0.2 nm², to match the calculated one, to ignore its neighbours and to trap each molecule that strikes it while it's empty. Desorption follows from that by detailed balance. “At once” marks a constant over kT/h, about 10¹³ s⁻¹, where this theory fails and no spread is given. A reaction's rate is how fast an unreacted site is converted for good, if that were its only reaction. A layer's group that leaves as a molecule counts as lost only once it's in the gas. The rate includes the wait for a molecule, so it can't exceed the collisions, and methods that all reach that limit may still differ on the barrier. Tunnelling, other conformers and a weakly bound molecule's free gliding are left out, so the spread isn't the whole error. These are single steps on an ideal face, and not rates of growth.", "celsius": [150, 250, 350, 450], "gas_pressure_Pa": 10, "log10_collisions_with_a_site_per_second": [4.8, 4.7, 4.7, 4.7], "the_whole_molecule": {"vibrations": "calculated", "entropy_of_adsorption_J_per_mol_K_at_250_C_and_1_bar": -174, "desorption": {"log10_prefactor_per_second_at_250_C": 17.6, "arrhenius_activation_energy_eV_at_250_C": {"r²SCAN+rVV10": 0.48}, "log10_rate_constant_per_second": {"r²SCAN+rVV10": [11.9, 13.0, "at once", "at once"], "rev-vdW-DF2": ["at once", "at once", "at once", "at once"], "optB88-vdW": ["at once", "at once", "at once", "at once"]}}, "log10_share_of_sites_taken_if_it_did_not_react": {"r²SCAN+rVV10": [-7.1, -8.2, -9.0, -9.6], "rev-vdW-DF2": [-8.6, -9.5, -10.1, -10.5], "optB88-vdW": [-8.4, -9.3, -9.9, -10.4], "spread": [1.5, 1.3, 1.1, 0.9]}}, "reactions": [{"equation": "C₄H₁₀O₃P* + H₂O → BuPO₃H₂ + OH*", "vibrations": "calculated", "over_its_transition_state_from_the_bound_molecule": {"log10_prefactor_per_second_at_250_C": 13.6, "arrhenius_activation_energy_eV_at_250_C": {"r²SCAN+rVV10": 1.14, "rev-vdW-DF2": 1.13, "optB88-vdW": 1.12}, "log10_rate_constant_per_second": {"r²SCAN+rVV10": [0.0, 2.6, 4.3, 5.6], "rev-vdW-DF2": [0.2, 2.7, 4.5, 5.7], "optB88-vdW": [0.2, 2.8, 4.5, 5.8], "spread": [0.2, 0.2, 0.2, 0.2]}}, "log10_chance_that_a_colliding_molecule_reacts_before_it_leaves": {"r²SCAN+rVV10": [-18.8, -14.3, -11.1, -9.1], "rev-vdW-DF2": [-14.6, -11.6, -10.3, -9.4], "optB88-vdW": [-17.4, -13.1, -10.4, -9.3], "spread": [4.2, 2.7, 0.8, 0.3]}, "log10_rate_per_site_per_second": {"r²SCAN+rVV10": [-14.1, -9.5, -6.4, -4.4], "rev-vdW-DF2": [-9.8, -6.9, -5.6, -4.7], "optB88-vdW": [-12.6, -8.3, -5.7, -4.6], "spread": [4.3, 2.6, 0.8, 0.3]}}]}, "notes_on_the_results": {"doubts": ["The layer is crowded, in that its weakest molecule gains 0.5 eV less than a lone one in r²SCAN+rVV10. Any one molecule's loss can relieve that, so a fast loss may only thin the layer.", "At the end of the path of C₄H₁₀O₃P* + H₂O → BuPO₃H₂ + OH*, what should leave has given a proton back to the co-reactant. So that state isn't the equation's products, and no energy is given for those on the surface."]}, "run_times": ["r²SCAN+rVV10 relaxation, with the learned potential PET-MAD choosing the steps, 8 runs (212 to 231 atoms): 179 to 888 s each on 16 vCPUs (AMD EPYC, Intel Xeon).", "r²SCAN+rVV10 single point, with a search for lower electronic states, 16 runs (212 to 231 atoms): 1,313 to 2,907 s each on 16 vCPUs (AMD EPYC, Intel Xeon).", "r²SCAN+rVV10 relaxation of a molecule in the DFT code, with the learned potential PET-MAD choosing the steps, 3 runs (3 to 19 atoms): 14 to 65 s each on 8 vCPUs (AMD EPYC, Intel Xeon).", "r²SCAN+rVV10 single point of a molecule in the DFT code, with a search for lower electronic states, 3 runs (3 to 19 atoms): 15 to 95 s each on 8 vCPUs (AMD EPYC, Intel Xeon).", "search for the step's paths with the learned potential PET-MAD and D3(BJ) (231 atoms): 12,826 s on 32 vCPUs (AMD EPYC).", "r²SCAN+rVV10 search for saddles and their ends in the DFT code, with the learned potential PET-MAD choosing the steps, 2 runs (231 atoms): 6,172 to 7,922 s each on 16 vCPUs (AMD EPYC).", "anneals by molecular dynamics, and relaxations with a learned potential, and not DFT, 2 runs (212 atoms): 21 s each on one shared H100.", "rev-vdW-DF2 single point of a molecule in the DFT code, with a search for lower electronic states, 3 runs (3 to 19 atoms): 9 to 76 s each on 8 vCPUs (AMD EPYC, Intel Xeon).", "optB88-vdW single point of a molecule in the DFT code, with a search for lower electronic states, 3 runs (3 to 19 atoms): 16 to 29 s each on 8 vCPUs (AMD EPYC).", "RPBE single point of a molecule in the DFT code, with a search for lower electronic states, 3 runs (3 to 19 atoms): 6 to 44 s each on 8 vCPUs (AMD EPYC, Intel Xeon).", "rev-vdW-DF2 single point, with a search for lower electronic states (228 atoms): 951 s on 16 vCPUs (AMD EPYC).", "optB88-vdW single point, with a search for lower electronic states (228 atoms): 829 s on 16 vCPUs (AMD EPYC).", "RPBE single point, with a search for lower electronic states (228 atoms): 677 s on 16 vCPUs (AMD EPYC).", "rev-vdW-DF2 single points on 4 structures in the DFT code, with a search for lower electronic states, 2 runs (231 atoms): 3,120 to 3,495 s each on 16 vCPUs (AMD EPYC).", "optB88-vdW single points on 4 structures in the DFT code, with a search for lower electronic states, 2 runs (231 atoms): 2,952 to 3,295 s each on 16 vCPUs (AMD EPYC).", "RPBE single points on 4 structures in the DFT code, with a search for lower electronic states, 2 runs (231 atoms): 2,969 to 3,045 s each on 16 vCPUs (AMD EPYC).", "r²SCAN+rVV10 force constants by finite differences in the DFT code, 13 runs (212 to 231 atoms): 1,250 to 8,486 s each on 16 vCPUs (AMD EPYC, Intel Xeon).", "r²SCAN+rVV10 force constants by finite differences in the DFT code, 2 runs (3 to 19 atoms): 57 to 644 s each on 8 vCPUs (AMD EPYC)."]}